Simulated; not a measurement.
{"material": "amorphous SiO₂/largely crystalline HfO₂ with an oxide layer of 50% Ho and 50% Lu", "family": "dipole layers between amorphous silica and largely crystalline hafnia", "design": {"dopant": "Lu", "codopant": "Ho", "share": 50}, "added_cations_1e14_per_cm2": {"Ho": 3.63, "Lu": 3.63}, "method": "Learned potentials made this structure. NEP89 quenched the two films, and PET-MAD relaxed them, and then, with every mass set to 25 u, melted the middle of the stack at 5000 K, held it at 3200 K for 4.5 ps, cooled it to 1400 K in 9 ps and then to 100 K, and relaxed it. r²SCAN in our DFT code at 500 eV (PAW, Γ point, dipole correction) then relaxed it for up to 12 steps, towards 0.12 eV/Å. Atoms tagged 0 stayed where the potentials put them, and those tagged 2 moved as one body. The undoped stacks' and crystalline oxides' values were calculated beforehand in our DFT code, with the same PAW files. A threshold shift is the vacuum step of a blank, which is the same stack with a layer of HfO₂, less this stack's. The learned potential is poor for open 4f shells, so it melted Y in place of Ho, and only the DFT relaxation tells the two apart. There Ho is trivalent, with its 4f electrons held in the core, so their levels are left out of the gap.", "check_against_measurements": "This method missed its check: for six elements, differences between mean shifts were 0.32 V off, where 0.25 was allowed and predicting no change gives 0.44. That supports a large change's direction, and not its size. The other quantities are unchecked. No measured shift was compared for Ho. No measured shift was compared for Lu.", "limits": "There is no silicon channel, gate metal or fixed charge, and the layer was put at the interface by hand. The potentials have no explicit long-range electrostatics. PET-MAD's energies favour large dipoles more than r²SCAN's do, so it probably exaggerates differences between layers. The slab's free faces can set its gap. The melt's height is fixed by an assumed volume for each oxide, which the added thickness mostly repeats.", "note": "This is one small glass. Its step scatters from glass to glass by 0.6 to 1.2 V, depending on the layer, so only the mean of many is a prediction. A state's shares are as our DFT code divides it among the atoms, and another division would give other shares.", "caution": "Some of these results are doubtful; see the notes after them.", "zero_of_the_shifts": "The blank only adds HfO₂ to HfO₂, which should shift nothing, yet its vacuum step lies 0.26 ± 0.05 V from that of the stack with no layer, for an unknown cause. So the zero of these shifts is unsure by about that much, and those from the blank were mostly more negative than the measured ones. This layer's mean shift is negative from the blank and positive from the stack with no layer, so the calculation doesn't show which way it moves a threshold.", "threshold_shift_of_all_cells_V": {"mean": -0.219, "standard_error": 0.072, "cells": 128, "mean_from_the_stack_with_no_layer": 0.046}, "r2SCAN": {"vacuum_step_hafnia_less_silica_eV": -0.84, "slab_gap_eV": 4.078, "highest_filled_state_shares": {"Si": 0.0, "O": 0.91, "Hf": 0.02, "Lu": 0.05, "Ho": 0.02}, "lowest_empty_state_shares": {"Si": 0.0, "O": 0.4, "Hf": 0.6, "Lu": 0.0, "Ho": 0.0}, "threshold_shift_V": -0.765, "largest_force_left_eV_per_angstrom": 0.085, "dopants": {"Ho": {"effective_coordination_number": 4.68, "oxygen_bond_angstrom": 2.227, "share_of_its_oxygens_on_Si": 0.44, "share_of_its_oxygens_on_Hf": 0.56}, "Lu": {"effective_coordination_number": 5.7, "oxygen_bond_angstrom": 2.253, "share_of_its_oxygens_on_Si": 0.3, "share_of_its_oxygens_on_Hf": 0.75}}, "Si_O_Si_bridges": 42, "oxygens_on_one_Si": 12, "O_O_bonds": 0}, "structure_from_the_learned_potentials": {"cell_angstrom": [10.5, 10.5, 29.0], "elements": "Si Si O O Si O O Si O Si Si Si O O O O Si Si O O O O Si O O O O O Si O Si O O O O O Si O Si O Si O O O O O O O O O Si O Si Si Si Si O Si O O O O O Si Si O O O O O O Si O Hf O Hf O O O O O O O O O Hf O Hf Hf O O O O O O Hf Hf O Hf Hf O O O O O O Hf Hf O Hf Hf Hf O O Hf O Hf O O Hf O Hf O O Hf Hf O Hf O O O O O O Hf O O O O Hf O Hf O O O O Lu O O O O Lu Ho Ho Lu O O Lu O Ho O Ho O O", "tags": "01100001000110100010110101011010010101101011100000010111000111101101010122212111112121121221121211112112222111212221222222221211222111221122111111111111111111111111", "positions_angstrom": [[4.136, 7.156, 6.33], [8.878, 2.247, 15.078], [10.153, 3.121, 15.693], [8.192, 3.64, 8.649], [0.783, 10.255, 5.982], [3.46, 0.611, 9.014], [5.888, 6.121, 8.549], [3.901, 6.273, 11.585], [10.328, 5.417, 7.927], [1.398, 2.364, 6.476], [1.23, 7.497, 5.901], [7.362, 8.422, 12.789], [8.739, 2.746, 13.513], [1.045, 3.868, 6.052], [2.558, 2.866, 10.016], [9.166, 0.664, 8.847], [3.33, 0.616, 7.407], [4.938, 7.411, 8.946], [6.209, 9.423, 12.3], [4.761, 0.127, 6.868], [6.978, 4.729, 13.133], [0.518, 8.882, 18.12], [5.347, 4.935, 7.527], [3.252, 0.942, 11.752], [4.253, 4.158, 8.436], [6.93, 7.328, 14.085], [7.31, 9.97, 7.083], [1.363, 6.847, 9.893], [8.978, 6.592, 10.983], [4.71, 5.647, 6.211], [8.594, 3.552, 10.198], [0.608, 2.029, 7.857], [0.932, 1.259, 5.347], [1.068, 0.718, 10.111], [3.703, 7.352, 7.889], [3.977, 4.8, 10.978], [5.804, 9.42, 7.152], [5.104, 2.453, 10.289], [6.093, 5.919, 13.796], [8.168, 1.87, 6.702], [10.466, 1.546, 9.266], [9.794, 10.191, 6.579], [7.486, 2.631, 15.789], [7.554, 2.819, 11.24], [2.399, 6.607, 12.197], [0.265, 6.257, 5.458], [1.03, 7.616, 7.531], [5.348, 8.243, 6.083], [2.071, 10.156, 7.0], [5.714, 8.797, 8.655], [7.937, 3.423, 7.075], [9.993, 2.753, 10.226], [8.584, 0.428, 7.326], [2.584, 1.265, 10.252], [4.039, 3.572, 9.927], [1.164, 7.4, 11.418], [6.418, 3.913, 6.898], [10.377, 4.962, 6.365], [2.784, 7.264, 5.473], [4.36, 7.349, 10.453], [1.014, 8.878, 11.912], [8.704, 5.033, 10.771], [5.543, 5.448, 15.241], [0.256, 6.779, 8.696], [7.338, 3.169, 12.849], [7.69, 7.323, 11.58], [2.973, 2.084, 6.777], [9.421, 7.248, 9.537], [0.846, 8.879, 5.131], [10.295, 6.609, 12.011], [8.918, 4.305, 6.12], [2.616, 0.981, 13.393], [3.729, 0.343, 23.805], [10.348, 7.34, 22.341], [6.215, 2.091, 22.041], [4.358, 7.386, 18.715], [6.212, 5.59, 22.048], [5.578, 7.326, 20.344], [1.91, 4.7, 15.412], [5.491, 4.036, 20.196], [3.957, 3.46, 16.654], [8.518, 8.654, 17.145], [0.963, 9.089, 22.049], [4.6, 0.272, 16.418], [0.961, 5.592, 22.055], [7.05, 9.081, 20.029], [0.2, 3.855, 20.197], [2.436, 2.092, 23.433], [6.933, 5.549, 19.9], [8.977, 3.84, 23.81], [8.938, 2.096, 21.846], [8.053, 3.985, 19.357], [5.978, 5.954, 18.214], [3.691, 2.098, 21.849], [8.685, 9.155, 13.21], [10.348, 3.841, 22.338], [1.464, 2.281, 19.716], [0.479, 5.755, 18.161], [3.653, 5.605, 16.112], [9.609, 7.332, 18.262], [6.213, 9.09, 22.046], [5.669, 0.212, 20.245], [0.605, 8.468, 15.107], [3.689, 9.089, 21.853], [3.726, 3.84, 23.808], [8.935, 5.59, 21.853], [2.434, 5.59, 23.438], [1.549, 8.983, 19.805], [5.914, 2.054, 18.258], [7.588, 1.958, 19.436], [2.434, 9.089, 23.436], [1.679, 2.583, 15.875], [8.977, 0.343, 23.8], [8.976, 7.341, 23.811], [7.683, 9.089, 23.434], [0.206, 7.368, 20.223], [10.351, 0.341, 22.333], [6.536, 3.839, 23.859], [3.686, 5.59, 21.851], [7.685, 2.092, 23.43], [3.726, 7.34, 23.806], [5.101, 0.341, 22.335], [6.538, 0.343, 23.859], [1.286, 3.839, 23.865], [1.603, 5.564, 19.78], [7.683, 5.589, 23.436], [4.889, 6.343, 12.833], [4.235, 3.513, 18.708], [1.288, 0.342, 23.859], [1.286, 7.343, 23.869], [6.535, 7.341, 23.862], [9.26, 0.674, 15.194], [0.814, 0.377, 20.16], [1.192, 2.947, 17.838], [5.098, 3.84, 22.334], [8.937, 9.087, 21.851], [2.825, 7.079, 15.035], [2.719, 3.867, 20.024], [0.963, 2.092, 22.046], [5.098, 7.338, 22.335], [3.341, 1.67, 18.94], [4.714, 0.228, 18.39], [3.342, 5.527, 18.194], [2.701, 7.265, 19.95], [1.057, 1.331, 13.4], [2.952, 10.016, 13.94], [6.861, 7.269, 16.644], [3.234, 9.299, 18.567], [5.944, 8.924, 18.336], [1.367, 0.636, 16.339], [4.497, 7.507, 16.723], [9.627, 4.016, 17.738], [2.708, 9.223, 15.898], [5.615, 0.874, 11.62], [0.047, 9.908, 13.645], [8.246, 0.031, 19.538], [6.11, 2.183, 13.288], [9.788, 10.493, 17.169], [3.294, 2.108, 14.384], [5.363, 2.123, 15.554], [9.045, 1.899, 18.107], [0.995, 6.488, 14.383], [8.076, 7.298, 19.615], [8.592, 5.961, 17.116]]}, "structure_after_r2SCAN": {"cell_angstrom": [10.5, 10.5, 29.0], "elements": "Si Si O O Si O O Si O Si Si Si O O O O Si Si O O O O Si O O O O O Si O Si O O O O O Si O Si O Si O O O O O O O O O Si O Si Si Si Si O Si O O O O O Si Si O O O O O O Si O Hf O Hf O O O O O O O O O Hf O Hf Hf O O O O O O Hf Hf O Hf Hf O O O O O O Hf Hf O Hf Hf Hf O O Hf O Hf O O Hf O Hf O O Hf Hf O Hf O O O O O O Hf O O O O Hf O Hf O O O O Lu O O O O Lu Ho Ho Lu O O Lu O Ho O Ho O O", "tags": "01100001000110100010110101011010010101101011100000010111000111101101010122212111112121121221121211112112222111212221222222221211222111221122111111111111111111111111", "positions_angstrom": [[4.136, 7.156, 6.33], [9.217, 2.238, 14.878], [10.51, 3.113, 15.419], [8.192, 3.64, 8.649], [0.783, 10.255, 5.982], [3.46, 0.611, 9.014], [5.888, 6.121, 8.549], [4.003, 6.252, 11.584], [10.328, 5.417, 7.927], [1.398, 2.364, 6.476], [1.23, 7.497, 5.901], [7.551, 8.476, 12.728], [9.038, 2.695, 13.294], [1.045, 3.868, 6.052], [2.624, 2.844, 10.081], [9.166, 0.664, 8.847], [3.33, 0.616, 7.407], [4.938, 7.411, 8.946], [6.406, 9.518, 12.314], [4.761, 0.127, 6.868], [7.297, 4.766, 12.964], [1.13, 8.787, 17.731], [5.347, 4.935, 7.527], [3.404, 0.845, 11.681], [4.253, 4.158, 8.436], [7.138, 7.329, 13.985], [7.31, 9.97, 7.083], [1.393, 6.741, 9.868], [9.078, 6.638, 10.968], [4.71, 5.647, 6.211], [8.7, 3.599, 10.152], [0.608, 2.029, 7.857], [0.932, 1.259, 5.347], [1.094, 0.72, 10.125], [3.703, 7.352, 7.889], [4.064, 4.778, 10.985], [5.804, 9.42, 7.152], [5.189, 2.449, 10.231], [6.349, 5.897, 13.639], [8.168, 1.87, 6.702], [10.488, 1.53, 9.265], [9.794, 10.191, 6.579], [7.85, 2.699, 15.566], [7.661, 2.838, 11.148], [2.493, 6.577, 12.19], [0.265, 6.257, 5.458], [1.03, 7.616, 7.531], [5.348, 8.243, 6.083], [2.071, 10.156, 7.0], [5.714, 8.797, 8.655], [7.937, 3.423, 7.075], [10.086, 2.789, 10.178], [8.584, 0.428, 7.326], [2.624, 1.238, 10.26], [4.096, 3.555, 9.926], [1.27, 7.383, 11.369], [6.418, 3.913, 6.898], [10.377, 4.962, 6.365], [2.784, 7.264, 5.473], [4.38, 7.353, 10.453], [1.189, 8.895, 11.746], [8.86, 5.08, 10.697], [5.852, 5.292, 15.032], [0.256, 6.779, 8.696], [7.598, 3.178, 12.762], [7.765, 7.357, 11.518], [2.973, 2.084, 6.777], [9.47, 7.331, 9.523], [0.846, 8.879, 5.131], [10.388, 6.66, 11.997], [8.918, 4.305, 6.12], [2.894, 0.839, 13.321], [4.39, 0.297, 23.449], [11.01, 7.295, 21.985], [6.876, 2.045, 21.685], [4.892, 7.313, 18.422], [6.873, 5.544, 21.692], [6.177, 7.29, 20.0], [2.348, 4.518, 15.085], [6.063, 3.969, 19.868], [4.408, 3.415, 16.446], [8.998, 8.609, 16.93], [1.624, 9.043, 21.693], [5.052, 0.183, 16.148], [1.622, 5.546, 21.699], [7.666, 9.011, 19.64], [0.744, 3.831, 19.829], [3.097, 2.046, 23.077], [7.499, 5.498, 19.568], [9.638, 3.794, 23.454], [9.599, 2.05, 21.49], [8.561, 3.904, 19.065], [6.52, 5.905, 17.907], [4.352, 2.052, 21.493], [8.923, 9.132, 13.11], [11.009, 3.795, 21.982], [1.971, 2.204, 19.34], [1.07, 5.708, 17.789], [4.017, 5.498, 15.911], [10.184, 7.271, 17.898], [6.874, 9.044, 21.69], [6.377, 0.222, 19.873], [0.805, 8.316, 14.948], [4.35, 9.043, 21.497], [4.388, 3.794, 23.452], [9.596, 5.544, 21.497], [3.096, 5.544, 23.082], [2.091, 8.915, 19.471], [6.384, 1.991, 17.906], [8.049, 1.885, 19.132], [3.095, 9.043, 23.08], [2.004, 2.461, 15.497], [9.638, 0.297, 23.444], [9.637, 7.295, 23.455], [8.344, 9.043, 23.078], [0.762, 7.318, 19.857], [11.012, 0.295, 21.977], [7.197, 3.794, 23.503], [4.347, 5.544, 21.495], [8.346, 2.046, 23.074], [4.387, 7.294, 23.45], [5.762, 0.295, 21.979], [7.199, 0.297, 23.503], [1.947, 3.793, 23.509], [2.171, 5.495, 19.44], [8.344, 5.543, 23.08], [5.07, 6.326, 12.766], [4.753, 3.411, 18.455], [1.949, 0.296, 23.503], [1.947, 7.297, 23.513], [7.196, 7.295, 23.506], [9.567, 0.66, 15.047], [1.3, 0.303, 19.801], [1.649, 2.867, 17.496], [5.759, 3.794, 21.978], [9.598, 9.041, 21.495], [2.992, 6.984, 15.056], [3.233, 3.764, 19.738], [1.624, 2.047, 21.69], [5.759, 7.293, 21.979], [3.842, 1.559, 18.66], [5.233, 0.144, 18.075], [3.87, 5.447, 17.987], [3.247, 7.216, 19.671], [1.387, 1.393, 13.49], [3.019, 9.834, 13.812], [7.354, 7.262, 16.387], [3.762, 9.227, 18.275], [6.465, 8.851, 18.002], [1.702, 0.526, 16.151], [4.947, 7.404, 16.442], [10.144, 3.972, 17.49], [2.919, 9.094, 15.831], [5.772, 0.944, 11.595], [0.317, 9.836, 13.596], [8.856, -0.043, 19.102], [6.368, 2.213, 13.211], [10.198, 10.469, 17.029], [3.738, 1.904, 14.218], [5.771, 2.09, 15.417], [9.493, 1.905, 17.802], [1.231, 6.314, 14.312], [8.662, 7.213, 19.284], [9.152, 5.925, 16.76]]}, "notes_on_the_results": {"known_limit": "Where our DFT code holds a lanthanide's 4f shell in the core, it uses pslibrary's PAW files with an added f projector. That projector was set by agreement with VASP, so a repeat in VASP isn't wholly independent. "}, "run_times": ["melt and quench of 2 cells with the learned potential PET-MAD, 64 runs (164 atoms): 3,390 to 8,119 s each on 4 vCPUs (AMD EPYC).", "r²SCAN relaxation in our DFT code, 128 runs (164 atoms): 139 to 1,400 s each on 16 vCPUs (AMD EPYC, Intel Xeon).", "HSE06 single point in our DFT code, 4 runs (164 atoms): 642 to 1,086 s each on 16 vCPUs (AMD EPYC, Intel Xeon)."]}